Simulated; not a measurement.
{"formula": "LaScPd2Si2", "space_group": "P-3m1", "property": "relaxed structure and formation energy", "method": {"name": "r²SCAN", "program": "dft", "known_error": "On alloys and other crystals with few anions or none in our tests, it missed measured formation enthalpies by 0.05 eV per atom and volumes by 1.5% on average. Its competing phases and elements may have used any of our builds. Put on one zero, their energies agreed within 0.13 meV per atom in nine of ten, but about one magnetic run in fifty ended in another state."}, "notes": ["A learned potential took the relaxation's first steps, and DFT finished it. No distortion of lower symmetry was looked for, except any that an order of spins or orbitals brings, so the crystal may be unstable against one.", "The hull is built from a list of measured and predicted phases of these elements, in the same method. Most of those were relaxed by a learned potential and then loosely by DFT, which in a few left the potential's cell as it was.", "In our tests the cohesive energies of 22 transition metals missed by 0.4 eV per atom on average, and a compound carries its elements' errors in proportion.", "The states at the Fermi level are averaged over about 0.1 eV.", "Our list of phases has no other structure of this formula, so none was compared."], "values": {"formation_energy_eV_per_atom": -1.007, "energy_above_hull_meV_per_atom": 0, "cohesive_energy_eV_per_atom": 5.26, "band_gap_eV": 0.0, "states_at_fermi_level_per_eV_per_atom": 0.37, "unenhanced_sommerfeld_coefficient_mJ_per_K2_per_mol_of_atoms": 0.86, "density_g_per_cm3": 6.48, "volume_Å3_per_atom": 19.34, "magnetic_order": "none", "dimensions_of_bonding": 3, "is_polar": false, "nearest_neighbours_Å": {"Pd–Si": 2.5, "Sc–Pd": 2.81, "La–Si": 3.26}, "neighbours": {"La": "6 Si at 3.26 Å, 6 Pd at 3.39 Å and 2 Sc at 3.59 Å", "Sc": "6 Pd at 2.81 Å, 6 Si at 2.90 Å and 2 La at 3.59 Å", "Pd": "4 Si (3 at 2.50 and 1 at 2.79 Å), 3 Sc at 2.81 Å and 3 La at 3.39 Å", "Si": "4 Pd (3 at 2.50 and 1 at 2.79 Å), 3 Sc at 2.90 Å and 3 La at 3.26 Å"}, "shortest_distances_of_other_pairs_Å": {"Pd–Pd": 3.6, "Si–Si": 3.88}, "lowest_mixture_of_other_formulas": [{"formula": "LaPdSi", "space_group": "P2_1/c", "share_of_atoms": 0.5, "formation_energy_eV_per_atom": -0.994, "structure_is_from": "the Materials Project"}, {"formula": "ScPdSi", "space_group": "Pmmn", "share_of_atoms": 0.5, "formation_energy_eV_per_atom": -1.01, "structure_is_by_analogy": true}], "energy_above_that_mixture_meV_per_atom": -6}, "structure": {"cell": {"a": 4.32, "c": 7.181}, "sites": [["La", "1a", 0, 0, 0], ["Sc", "1b", 0, 0, 0.5], ["Pd", "2d", "1/3", "2/3", 0.3192], ["Si", "2d", "1/3", "2/3", 0.7074]], "relaxed_in": "r²SCAN", "before_relaxation": {"source": "a guess, made by putting other elements into a known structure and scaling its cell", "space_group": "P-3m1", "cell": {"a": 4.27, "c": 7.267}, "sites": [["La", "1a", 0, 0, 0], ["Sc", "1b", 0, 0, 0.5], ["Pd", "2d", "1/3", "2/3", 0.3231], ["Si", "2d", "1/3", "2/3", 0.7021]]}}, "notes_on_the_results": {"notes": ["The formation energy is relative to double hcp La, hcp Sc (ferromagnetic in r²SCAN, unlike the real metal; the moments lower that metal by about 40 meV per Sc atom), fcc Pd (ferromagnetic in r²SCAN, unlike the real metal; the moments lower that metal by about 10 meV per Pd atom) and diamond Si.", "No lower state came from starting with parallel spins."]}, "run_times": {"relaxation_and_ground_state": ["The learned potential PET-MAD, first guess at the structure, which DFT may not use (6 atoms): 11 s on 4 vCPUs (AMD EPYC).", "r²SCAN single point, 5 runs (6 atoms): from 7 s (320 k-points, light settings) to 10 s (320 k-points, spin-polarised, light settings) on 4 vCPUs (AMD EPYC), summing to 43 s.", "r²SCAN relaxation (6 atoms, 375 k-points, 5 steps): 11 s on 4 vCPUs (AMD EPYC).", "r²SCAN single point with band energies (6 atoms, 450 k-points, bands at 237 k-points): 21 s on 4 vCPUs (AMD EPYC).", "Together these used 5.7 vCPU-minutes."]}}